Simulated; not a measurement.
{"formula": "Ba4InGa3", "space_group": "Pmm2", "property": "relaxed structure and formation energy", "method": {"name": "r²SCAN", "program": "dft", "known_error": "On alloys and other crystals with few anions or none in our tests, it missed measured formation enthalpies by 0.05 eV per atom and volumes by 1.5% on average. Its competing phases and elements may have used any of our builds. Put on one zero, their energies agreed within 0.13 meV per atom in nine of ten, but about one magnetic run in fifty ended in another state."}, "notes": ["A learned potential took the relaxation's first steps, and DFT finished it. No distortion of lower symmetry was looked for, except any that an order of spins or orbitals brings, so the crystal may be unstable against one.", "The hull is built from a list of measured and predicted phases of these elements, in the same method. Most of those were relaxed by a learned potential and then loosely by DFT, which in a few left the potential's cell as it was.", "The states at the Fermi level are averaged over about 0.1 eV.", "A label such as Ba1 counts that element's sites, in the structure's order.", "The formation energy is relative to bcc Ba, tetragonal In and α-Ga.", "Our list of phases has no other structure of this formula, so none was compared."], "caution": "Some of these results are doubtful; see the notes after them.", "values": {"formation_energy_eV_per_atom": -0.456, "energy_above_hull_meV_per_atom": 55, "cohesive_energy_eV_per_atom": 2.84, "band_gap_eV": 0.0, "states_at_fermi_level_per_eV_per_atom": 0.82, "unenhanced_sommerfeld_coefficient_mJ_per_K2_per_mol_of_atoms": 1.94, "density_g_per_cm3": 4.9, "volume_Å3_per_atom": 36.96, "magnetic_order": "ferromagnetic", "kind_of_order_is_decided_in_this_method": false, "net_moment_μB_per_formula_unit": 2.2, "dimensions_of_bonding": 3, "is_polar": true, "nearest_neighbours_Å": {"Ga–Ga": 2.66, "In–Ga": 2.77, "Ba–Ga": 3.48, "Ba–In": 3.62}, "neighbours": {"Ba1": "6 Ga (2 at 3.48 and 4 at 3.63 Å), 1 In at 3.78 Å and 6 Ba (2 at 4.11 and 4 at 4.41 Å)", "Ba2": "2 In at 3.62 Å, 5 Ga (4 at 3.63 and 1 at 3.65 Å) and 6 Ba (2 at 4.28 and 4 at 4.33 Å)", "Ba3": "7 Ga (2 at 3.50, 1 at 3.61 and 4 at 3.64 Å) and 6 Ba (2 at 4.11 and 4 at 4.33 Å)", "Ba4": "4 In at 3.64 Å, 3 Ga (2 at 3.66 and 1 at 3.74 Å) and 6 Ba (2 at 4.28 and 4 at 4.41 Å)", "In": "2 Ga at 2.77 Å (114° apart) and 7 Ba (2 at 3.62, 4 at 3.64 and 1 at 3.78 Å)", "Ga1 and Ga3": "2 Ga at 2.66 Å (122° apart) and 7 Ba at 3.48 to 3.74 Å", "Ga2": "2 In at 2.77 Å (114° apart) and 7 Ba (1 at 3.61, 4 at 3.63 and 2 at 3.66 Å)"}, "lowest_mixture_of_other_formulas": [{"formula": "Ba8Ga7", "space_group": "P2_13", "share_of_atoms": 0.433, "formation_energy_eV_per_atom": -0.468, "structure_is_from": "the Materials Project"}, {"formula": "Ba5Ga6", "space_group": "P6_3/mcm", "share_of_atoms": 0.317, "formation_energy_eV_per_atom": -0.515, "structure_is_from": "the Materials Project"}, {"formula": "BaIn", "space_group": "Cmcm", "share_of_atoms": 0.25, "formation_energy_eV_per_atom": -0.579, "structure_is_from": "the Materials Project"}], "energy_above_that_mixture_meV_per_atom": 55}, "structure": {"cell": {"a": 4.641, "b": 5.187, "c": 12.282}, "sites": [["Ba", "1a", 0, 0, 0], ["Ba", "1b", 0, 0.5, 0.4863], ["Ba", "1c", 0.5, 0, 0.2759], ["Ba", "1d", 0.5, 0.5, 0.7796], ["In", "1a", 0, 0, 0.6925], ["Ga", "1b", 0, 0.5, 0.1893], ["Ga", "1c", 0.5, 0, 0.5696], ["Ga", "1d", 0.5, 0.5, 0.084]], "relaxed_in": "r²SCAN", "before_relaxation": {"source": "a calculated one from the Alexandria database", "space_group": "Pmm2", "cell": {"a": 4.6, "b": 5.166, "c": 12.63}, "sites": [["Ba", "1a", 0, 0, 0], ["Ba", "1b", 0, 0.5, 0.486], ["Ba", "1c", 0.5, 0, 0.2767], ["Ba", "1d", 0.5, 0.5, 0.7837], ["In", "1a", 0, 0, 0.6962], ["Ga", "1b", 0, 0.5, 0.1895], ["Ga", "1c", 0.5, 0, 0.5646], ["Ga", "1d", 0.5, 0.5, 0.0858]]}}, "notes_on_the_results": {"notes": ["The magnetic order is undecided, since the lowest states are too close to rank with confidence. DFT often gives a metal weak moments that the real one lacks, so this one's may not be real."]}, "run_times": {"relaxation_and_ground_state": ["The learned potential PET-MAD, first guess at the structure, which DFT may not use (8 atoms): 9 s on 4 vCPUs (AMD EPYC).", "r²SCAN single point, 8 runs (8 atoms): from 15 s (120 k-points, light settings) to 60 s (120 k-points, spin-polarised, light settings) on 4 vCPUs (AMD EPYC), summing to 5.2 min.", "r²SCAN single point, 2 runs (16 atoms, 72 k-points, spin-polarised, light settings): 31 to 57 s each on 16 vCPUs (AMD EPYC).", "r²SCAN relaxation, 5 runs (8 atoms): from 31 s (144 k-points, 11 steps) to 60 s (288 k-points, spin-polarised, 6 steps) on 16 vCPUs (AMD EPYC), summing to 3.5 min.", "r²SCAN single point with band energies (8 atoms, 288 k-points, bands at 156 k-points, spin-polarised): 37 s on 16 vCPUs (AMD EPYC).", "Together these used 1.9 vCPU-hours."]}}